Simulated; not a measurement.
{"formula": "Ni8In2P", "space_group": "P4/mmm", "property": "optical response and colour of a metal", "method": {"name": "r²SCAN", "program": "dft", "known_error": "In our tests on 21 metals, its reflectance near 633 nm missed the measured one by 4 percentage points in the median, but by 19 to 28 in copper, TiN and AuAl₂, and in an earlier test by 38 in VN."}, "notes": ["The spectrum is that of independent particles, without local fields or spin–orbit coupling. The free electrons' damping isn't calculated, but taken as 0.1 eV. The transitions between bands are smeared by 0.1 eV, and their lifetimes, which would smooth peaks and dips, are left out.", "A reflectance is a flat surface's at normal incidence, and the colour is that of its mirror reflection in daylight. They and ε are means over polarisations. The film is free-standing and has that mean ε, and the sunlight is AM1.5G. The sphere is far smaller than the wavelength, and a value for a range is a mean over photon energy.", "These are the figures of the magnetic order that is given, and can change much with that order. The plasma energy and colour can be far off if the moments are false.", "The lowest plasmon is taken as the first energy at which ε₁ rises through zero with an ε₂ under 2, or under 5 if that zero is sharp. The strongest peak of energy loss can lie far higher. Over 8 eV ε₁ often grazes zero, so the plasmon can be many eV wide, and another zero could have counted. Its energy hasn't been tested against measurement."], "caution": "The crystal's structure or ground state is in some doubt; see the notes after the results.", "structure": {"cell": {"a": 3.662, "c": 10.097}, "sites": [["Ni", "2e", 0, 0.5, 0.5], ["Ni", "2g", 0, 0, 0.3181], ["Ni", "4i", 0, 0.5, 0.1252], ["In", "2h", 0.5, 0.5, 0.3133], ["P", "1a", 0, 0, 0]], "relaxed_in": "r²SCAN", "starting_structure": "a guess, made by putting other elements into a structure that a learned potential had relaxed, and scaling its cell"}, "values": {"unscreened_plasma_energy_of_free_electrons_eV": 2.77, "least_unscreened_plasma_energy_over_polarisations_eV": 2.33, "polarisation_of_plasmon_and_onset": "across c", "lowest_plasmon_eV": 16.15, "interband_onset_eV": null, "reflectance_percent": {"450 nm": 50, "550 nm": 60, "633 nm": 64, "650 nm": 65}, "permittivity_at_633_nm": {"ε1": -9.3, "ε2": 18}, "interband_ε2": {"0.5 eV": 70, "0.75 eV": 80, "1 eV": 66, "1.25 eV": 46, "1.5 eV": 32, "2 eV": 17, "3 eV": 9.6, "5 eV": 6.9}, "plasmonic_quality_−ε1/ε2_at_633_nm": 0.51, "colour_CIELAB": {"L*": 82, "a*": -1, "b*": 9, "C*": 9}, "sunlight_absorbed_by_an_opaque_piece_percent": 36, "daylight_through_a_10_nm_film_percent": 27, "width_of_hyperbolic_range_eV": 0.0, "absorption_of_a_small_sphere_in_water_um2_per_um3": {"400 to 700 nm": 21, "700 to 1350 nm": 3.7}, "mean_interband_ε2_from_800_to_2500_nm": 61}, "ground_state": {"method": "r²SCAN", "program": "dft", "energy_above_hull_meV_per_atom": 31, "magnetic_order": "ferromagnetic", "kind_of_order_is_decided_in_this_method": false}, "notes_on_the_results": {"notes": ["The free electrons' plasma energy is 2.77 eV (3.0 across c and 2.3 along c). The plasmon is given for light polarised across c, where the crystal conducts best. That polarisation's ε₁ first rises through zero at 0.35 eV, but with an ε₂ of 80 that is too damped to count as a plasmon. The lowest zero that is sharp, or has little loss, is the plasmon at 16.15 eV.", "Up to 8 eV, the mean ε₂ of the transitions between bands has a local peak of 81 at 0.8 eV. For light polarised across c, the ε₂ of the transitions between bands is already over 1 at 0.3 eV, the lowest energy that is looked at, so no onset is given. A clear window, in which it stays under 1 just above the plasmon, is looked for only where the plasmon lies under 5 eV.", "At 633 nm, depending on the polarisation, it reflects 65% across c and 62% along c, a contrast of 3 points.", "The absorption of a small sphere of it in water has no strong, clear peak between 0.5 and 5 eV, but rises to 60 μm² per μm³ by 5 eV. The sphere's plasmon needs ε₁ near −3.5 and a small ε₂.", "From 4.81 eV to 5.79 eV, ε₁ is negative for one polarisation and positive for another, and that is the widest of several such stretches. But to count as hyperbolic it has to be larger in size than ε₂ in both, and no such range is 0.05 eV wide. Within that stretch it comes nearest at 5.40 eV, where ε is −0.99 + 6.2i across c and 1.9 + 7.2i along c.", "The remaining notes are on the crystal's structure and ground state.", "The magnetic order is undecided, since the lowest states are too close to rank with confidence. DFT often gives a metal weak moments that the real one lacks, so this one's may not be real."]}, "run_times": {"this_property": ["r²SCAN single point with independent-particle optics (11 atoms, 784 k-points, 196-point k-mesh for the optics, 173 bands, k·p interpolation between the k-points, spin-polarised): 1.9 min on 16 vCPUs (Intel Xeon)."]}}